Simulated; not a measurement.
{"material": "amorphous SiO₂/largely crystalline HfO₂ with an oxide layer of 50% Lu and 50% Pm", "family": "dipole layers between amorphous silica and largely crystalline hafnia", "design": {"dopant": "Lu", "codopant": "Pm", "share": 50}, "added_cations_1e14_per_cm2": {"Lu": 3.63, "Pm": 3.63}, "method": "Learned potentials made this structure. NEP89 quenched the two films, and PET-MAD relaxed them, and then, with every mass set to 25 u, melted the middle of the stack at 5000 K, held it at 3200 K for 4.5 ps, cooled it to 1400 K in 9 ps and then to 100 K, and relaxed it. r²SCAN in our DFT code at 500 eV (PAW, Γ point, dipole correction) then relaxed it for up to 12 steps, towards 0.12 eV/Å. Atoms tagged 0 stayed where the potentials put them, and those tagged 2 moved as one body. The undoped stacks' and crystalline oxides' values were calculated beforehand in our DFT code, with the same PAW files. A threshold shift is the vacuum step of a blank, which is the same stack with a layer of HfO₂, less this stack's. The learned potential is poor for open 4f shells, so it melted La in place of Pm, and only the DFT relaxation tells the two apart. There Pm is trivalent, with its 4f electrons held in the core, so their levels are left out of the gap.", "check_against_measurements": "This method missed its check: for six elements, differences between mean shifts were 0.32 V off, where 0.25 was allowed and predicting no change gives 0.44. That supports a large change's direction, and not its size. The other quantities are unchecked. No measured shift was compared for Lu. No measured shift was compared for Pm.", "limits": "There is no silicon channel, gate metal or fixed charge, and the layer was put at the interface by hand. The potentials have no explicit long-range electrostatics. PET-MAD's energies favour large dipoles more than r²SCAN's do, so it probably exaggerates differences between layers. The slab's free faces can set its gap. The melt's height is fixed by an assumed volume for each oxide, which the added thickness mostly repeats.", "note": "This is one small glass. Its step scatters from glass to glass by 0.6 to 1.2 V, depending on the layer, so only the mean of many is a prediction. A state's shares are as our DFT code divides it among the atoms, and another division would give other shares.", "caution": "Some of these results are doubtful; see the notes after them.", "zero_of_the_shifts": "The blank only adds HfO₂ to HfO₂, which should shift nothing, yet its vacuum step lies 0.26 ± 0.05 V from that of the stack with no layer, for an unknown cause. So the zero of these shifts is unsure by about that much, and those from the blank were mostly more negative than the measured ones.", "threshold_shift_of_all_cells_V": {"mean": -0.48, "standard_error": 0.073, "cells": 127, "mean_from_the_stack_with_no_layer": -0.215}, "r2SCAN": {"vacuum_step_hafnia_less_silica_eV": -1.195, "slab_gap_eV": 3.972, "highest_filled_state_shares": {"O": 0.83, "Si": 0.01, "Hf": 0.01, "Lu": 0.15, "Pm": 0.0}, "lowest_empty_state_shares": {"O": 0.42, "Si": 0.0, "Hf": 0.57, "Lu": 0.0, "Pm": 0.01}, "threshold_shift_V": 0.461, "largest_force_left_eV_per_angstrom": 0.118, "dopants": {"Lu": {"effective_coordination_number": 4.99, "oxygen_bond_angstrom": 2.186, "share_of_its_oxygens_on_Si": 0.5, "share_of_its_oxygens_on_Hf": 0.56}, "Pm": {"effective_coordination_number": 5.93, "oxygen_bond_angstrom": 2.401, "share_of_its_oxygens_on_Si": 0.33, "share_of_its_oxygens_on_Hf": 0.71}}, "Si_O_Si_bridges": 42, "oxygens_on_one_Si": 12, "O_O_bonds": 0}, "structure_from_the_learned_potentials": {"cell_angstrom": [10.5, 10.5, 29.0], "elements": "O O Si O O O O O O O Si O O O Si Si O O Si Si O O Si Si O O Si O Si Si O Si Si Si Si Si O Si Si O Si O Si O O O O O Si O O O O O O Si O O O O O O O Si O O Si O O O O O O Hf Hf Hf O O O Hf O O O O O Hf O O O Hf Hf Hf O O O Hf O O O O O Hf O O O O O O O Hf O O O O Hf O Hf O O Hf Hf O O O Hf O O O O O Hf O Hf Hf Hf Hf O Hf O O O Hf O Hf O O O O O O Lu Pm O Lu O O O Lu Lu Pm Pm Pm O O", "tags": "10100010110100101111011010000011100011111111101011110000100000100001011122112221211122111112122221211212212122121111121221112222222111121112222111111111111111111111", "positions_angstrom": [[8.479, 8.565, 10.066], [10.096, 2.97, 6.067], [0.936, 9.978, 11.318], [10.276, 7.886, 8.19], [8.275, 9.634, 7.547], [0.673, 5.413, 7.308], [8.098, 4.577, 10.459], [6.567, 9.819, 5.402], [1.198, 6.295, 9.743], [6.89, 10.4, 13.458], [7.968, 6.648, 6.416], [7.846, 8.142, 12.652], [10.433, 0.871, 7.611], [6.603, 4.826, 8.408], [7.423, 8.994, 14.016], [10.237, 1.318, 6.057], [5.108, 2.606, 17.665], [6.986, 2.191, 14.757], [5.118, 3.019, 11.817], [2.277, 5.499, 10.663], [8.426, 7.992, 5.56], [3.806, 2.255, 11.198], [3.829, 3.087, 16.736], [3.906, 7.888, 7.966], [3.701, 6.236, 10.649], [9.047, 0.356, 5.432], [1.273, 0.52, 8.442], [5.052, 3.951, 6.586], [8.095, 9.594, 5.934], [8.754, 8.41, 8.498], [4.848, 4.02, 13.048], [4.82, 7.37, 10.658], [3.166, 2.647, 9.74], [2.573, 0.771, 5.902], [4.541, 2.48, 7.037], [5.128, 10.182, 6.067], [2.2, 9.267, 11.985], [7.239, 1.465, 13.371], [9.059, 8.08, 11.533], [9.661, 6.632, 11.677], [6.624, 5.014, 9.976], [4.916, 8.038, 12.1], [9.824, 1.914, 11.744], [2.544, 4.117, 9.866], [1.916, 5.368, 12.228], [2.347, 10.496, 7.338], [2.498, 3.186, 17.659], [4.578, 6.407, 7.817], [9.233, 3.502, 10.042], [10.202, 3.548, 11.454], [6.255, 6.505, 10.541], [5.59, 3.991, 10.615], [7.896, 7.128, 7.985], [5.435, 1.147, 6.749], [3.135, 2.264, 6.241], [9.962, 4.317, 7.029], [6.336, 2.033, 12.155], [4.354, 2.448, 8.644], [2.32, 7.533, 7.727], [6.473, 6.124, 6.059], [8.878, 5.3, 6.306], [1.109, 0.936, 5.222], [4.403, 8.374, 9.448], [0.96, 6.769, 8.202], [9.624, 3.639, 8.476], [4.681, 8.892, 6.952], [5.628, 5.337, 7.209], [1.901, 1.788, 9.223], [3.78, 10.468, 5.143], [10.106, 9.258, 11.876], [8.968, 1.9, 10.323], [0.992, 9.977, 9.667], [5.643, 5.794, 21.846], [6.897, 2.292, 23.428], [2.685, 0.137, 15.652], [5.5, 2.319, 19.68], [8.366, 5.796, 22.033], [5.643, 2.292, 21.846], [5.605, 0.543, 23.803], [3.392, 8.515, 13.413], [5.604, 7.549, 23.802], [2.015, 8.683, 15.064], [0.417, 8.815, 17.592], [6.861, 5.538, 16.087], [0.351, 4.044, 23.794], [9.482, 7.544, 22.321], [7.035, 3.611, 19.679], [8.601, 9.473, 18.632], [5.527, 9.023, 18.609], [1.249, 7.427, 16.483], [7.002, 9.371, 19.81], [6.9, 9.291, 23.428], [8.38, 5.807, 18.419], [3.118, 2.295, 22.042], [5.646, 9.289, 21.844], [9.48, 4.044, 22.32], [0.351, 0.544, 23.795], [9.554, 3.961, 20.208], [8.367, 9.293, 22.034], [4.172, 3.899, 20.191], [1.75, 10.28, 19.548], [4.23, 7.547, 22.332], [9.673, 0.612, 20.283], [8.047, 7.542, 23.851], [2.792, 4.044, 23.854], [5.331, 5.865, 18.654], [5.604, 4.046, 23.803], [0.839, 1.003, 15.781], [8.045, 4.044, 23.846], [1.642, 9.293, 23.428], [1.651, 4.882, 19.612], [0.35, 7.544, 23.795], [4.195, 0.715, 20.131], [10.434, 2.179, 18.309], [8.664, 2.198, 19.4], [10.056, 7.495, 20.178], [3.602, 9.477, 19.219], [0.394, 5.788, 21.838], [10.457, 6.703, 15.102], [1.644, 5.792, 23.426], [6.899, 5.794, 23.427], [1.191, 4.194, 14.651], [7.252, 7.52, 20.418], [3.992, 10.118, 14.237], [9.481, 0.545, 22.322], [3.115, 9.297, 22.042], [2.791, 0.545, 23.857], [3.116, 5.796, 22.04], [0.39, 2.292, 21.84], [8.047, 0.543, 23.849], [4.232, 0.545, 22.333], [9.134, 3.815, 16.29], [8.931, 5.723, 16.169], [10.474, 9.352, 19.56], [6.927, 5.715, 19.776], [4.232, 4.046, 22.331], [2.884, 6.752, 17.618], [3.393, 5.79, 19.381], [3.622, 7.61, 20.189], [0.392, 9.289, 21.84], [8.364, 2.293, 22.034], [1.644, 2.294, 23.426], [2.79, 7.544, 23.855], [10.306, 5.659, 19.408], [0.23, 5.831, 17.448], [6.32, 7.998, 14.672], [3.321, 9.854, 17.315], [8.472, 5.339, 14.095], [6.98, 0.942, 19.977], [3.468, 2.033, 15.571], [10.417, 5.403, 13.228], [5.083, 6.988, 16.524], [4.233, 4.486, 16.032], [0.69, 3.068, 16.369], [8.85, 1.663, 12.997], [8.607, 9.202, 15.06], [7.892, 1.794, 17.622], [3.138, 4.714, 14.083], [6.959, 3.292, 16.442], [1.714, 2.3, 19.753], [9.305, 0.115, 16.58], [6.536, 6.029, 13.354], [0.671, 1.039, 11.792], [3.837, 6.698, 14.372]]}, "structure_after_r2SCAN": {"cell_angstrom": [10.5, 10.5, 29.0], "elements": "O O Si O O O O O O O Si O O O Si Si O O Si Si O O Si Si O O Si O Si Si O Si Si Si Si Si O Si Si O Si O Si O O O O O Si O O O O O O Si O O O O O O O Si O O Si O O O O O O Hf Hf Hf O O O Hf O O O O O Hf O O O Hf Hf Hf O O O Hf O O O O O Hf O O O O O O O Hf O O O O Hf O Hf O O Hf Hf O O O Hf O O O O O Hf O Hf Hf Hf Hf O Hf O O O Hf O Hf O O O O O O Lu Pm O Lu O O O Lu Lu Pm Pm Pm O O", "tags": "10100010110100101111011010000011100011111111101011110000100000100001011122112221211122111112122221211212212122121111121221112222222111121112222111111111111111111111", "positions_angstrom": [[8.39, 8.65, 10.036], [10.096, 2.97, 6.067], [0.838, 9.991, 11.298], [10.276, 7.886, 8.19], [8.275, 9.634, 7.547], [0.673, 5.413, 7.308], [8.08, 4.58, 10.447], [6.567, 9.819, 5.402], [1.185, 6.3, 9.73], [6.838, 10.455, 13.226], [7.968, 6.648, 6.416], [7.712, 8.129, 12.63], [10.433, 0.871, 7.611], [6.603, 4.826, 8.408], [7.179, 9.045, 13.916], [10.237, 1.318, 6.057], [4.818, 2.681, 17.36], [7.047, 2.064, 14.764], [5.078, 3.135, 11.829], [2.26, 5.492, 10.623], [8.426, 7.992, 5.56], [3.787, 2.331, 11.22], [3.517, 3.26, 16.549], [3.906, 7.888, 7.966], [3.678, 6.246, 10.66], [9.047, 0.356, 5.432], [1.273, 0.52, 8.442], [5.052, 3.951, 6.586], [8.095, 9.594, 5.934], [8.754, 8.41, 8.498], [4.797, 4.153, 13.055], [4.788, 7.389, 10.627], [3.166, 2.66, 9.734], [2.573, 0.771, 5.902], [4.541, 2.48, 7.037], [5.128, 10.182, 6.067], [2.086, 9.204, 11.912], [7.238, 1.506, 13.289], [8.941, 8.181, 11.513], [9.65, 6.781, 11.518], [6.615, 5.051, 9.974], [4.868, 8.094, 12.047], [9.831, 1.929, 11.706], [2.545, 4.136, 9.791], [1.813, 5.323, 12.153], [2.347, 10.496, 7.338], [2.206, 3.245, 17.494], [4.578, 6.407, 7.817], [9.199, 3.499, 10.023], [10.183, 3.562, 11.414], [6.233, 6.545, 10.528], [5.536, 4.075, 10.605], [7.896, 7.128, 7.985], [5.435, 1.147, 6.749], [3.135, 2.264, 6.241], [9.962, 4.317, 7.029], [6.336, 2.201, 12.155], [4.354, 2.448, 8.644], [2.32, 7.533, 7.727], [6.473, 6.124, 6.059], [8.878, 5.3, 6.306], [1.109, 0.936, 5.222], [4.374, 8.4, 9.434], [0.96, 6.769, 8.202], [9.624, 3.639, 8.476], [4.681, 8.892, 6.952], [5.628, 5.337, 7.209], [1.915, 1.77, 9.238], [3.78, 10.468, 5.143], [9.947, 9.403, 11.881], [8.963, 1.892, 10.296], [0.916, 9.986, 9.654], [5.211, 6.081, 21.559], [6.466, 2.579, 23.14], [2.334, 0.436, 15.346], [5.119, 2.571, 19.404], [7.934, 6.083, 21.745], [5.211, 2.579, 21.558], [5.174, 0.83, 23.515], [3.366, 8.69, 13.346], [5.172, 7.836, 23.514], [1.876, 8.906, 14.882], [0.075, 9.148, 17.29], [6.524, 5.735, 15.748], [-0.081, 4.331, 23.507], [9.05, 7.831, 22.033], [6.63, 3.863, 19.247], [8.212, 9.73, 18.305], [5.107, 9.287, 18.321], [0.911, 7.709, 16.227], [6.613, 9.643, 19.486], [6.468, 9.578, 23.14], [7.998, 6.153, 18.106], [2.686, 2.582, 21.754], [5.214, 9.576, 21.557], [9.048, 4.331, 22.032], [-0.08, 0.83, 23.507], [9.027, 4.353, 19.951], [7.936, 9.58, 21.746], [3.751, 4.136, 19.902], [1.345, 10.59, 19.305], [3.798, 7.834, 22.045], [9.21, 0.833, 20.011], [7.615, 7.829, 23.563], [2.36, 4.331, 23.567], [4.986, 6.143, 18.444], [5.172, 4.333, 23.515], [0.44, 1.228, 15.56], [7.613, 4.331, 23.559], [1.21, 9.58, 23.14], [1.275, 5.14, 19.31], [-0.082, 7.831, 23.507], [3.743, 1.016, 19.847], [10.136, 2.54, 18.231], [8.326, 2.486, 19.177], [9.684, 7.784, 19.887], [3.196, 9.779, 18.918], [-0.038, 6.075, 21.551], [10.189, 6.942, 14.821], [1.212, 6.079, 23.139], [6.467, 6.081, 23.14], [0.927, 4.412, 14.584], [6.863, 7.81, 20.145], [3.754, 10.437, 14.022], [9.049, 0.832, 22.034], [2.683, 9.584, 21.754], [2.359, 0.832, 23.569], [2.684, 6.083, 21.753], [-0.042, 2.579, 21.552], [7.615, 0.83, 23.562], [3.8, 0.832, 22.046], [8.82, 4.101, 16.178], [8.616, 5.998, 15.897], [10.082, 9.638, 19.263], [6.621, 5.984, 19.504], [3.8, 4.333, 22.043], [2.556, 7.067, 17.361], [3.024, 6.072, 19.109], [3.189, 7.897, 19.91], [-0.04, 9.576, 21.552], [7.932, 2.58, 21.746], [1.212, 2.58, 23.139], [2.358, 7.831, 23.568], [9.947, 5.944, 19.146], [-0.122, 6.174, 17.203], [5.896, 8.22, 14.495], [2.951, 10.371, 17.074], [8.23, 5.462, 13.867], [6.567, 1.2, 19.724], [3.094, 2.414, 15.228], [10.223, 5.507, 13.079], [4.752, 7.08, 16.317], [3.919, 4.735, 16.023], [0.34, 3.263, 16.247], [8.844, 1.705, 12.952], [8.252, 9.167, 15.089], [7.652, 1.98, 17.408], [2.918, 4.738, 14.007], [6.706, 3.458, 16.237], [1.464, 2.521, 19.541], [8.914, 0.335, 16.336], [6.206, 6.19, 13.314], [0.69, 1.07, 11.79], [3.649, 6.777, 14.241]]}, "notes_on_the_results": {"known_limit": "Where our DFT code holds a lanthanide's 4f shell in the core, it uses pslibrary's PAW files with an added f projector. That projector was set by agreement with VASP, so a repeat in VASP isn't wholly independent. "}, "run_times": ["melt and quench of 2 cells with the learned potential PET-MAD, 64 runs (164 atoms): 2,799 to 5,466 s each on 4 vCPUs (AMD EPYC, Intel Xeon).", "r²SCAN relaxation in our DFT code, 128 runs (164 atoms): 192 to 1,588 s each on 16 vCPUs (AMD EPYC, Intel Xeon).", "HSE06 single point in our DFT code, 4 runs (164 atoms): 889 to 1,066 s each on 16 vCPUs (Intel Xeon)."]}